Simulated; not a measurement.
{"formula": "LaIn2Sn", "space_group": "P4/mmm", "property": "orbital make-up of the electronic states", "method": {"name": "r²SCAN, with Löwdin's projections of the states", "program": "our DFT code", "known_error": "In our tests on 61 crystals, our DFT code and VASP agreed within 0.05 eV on a centre and 1 point on a share nine times in ten, but another choice of orbitals often changes a share by 10 to 60% of itself, and typically moves a centre by 0.1 eV, or by 0.3 for an early metal's d and 0.7 for a metal's p."}, "notes": ["Our DFT code projects the states on free atoms' orbitals, made orthogonal by Löwdin's method, and our own script averages over energy, so counts and shares are approximate.", "A shell's centre is the mean energy of the middle 80% of its filled states, over all its element's atoms, and its marks are the means around their 10% and 90% points. Its count includes its share of the bonds, so a formally empty shell has one too.", "Energies are from the Fermi level, and states are counted down to −12 eV, or −17 for La 5d, In 5s, In 5p, Sn 5s and Sn 5p. A shell may have gaps between its marks, so its centre is a mean and needn't be a level. Weight in a distant band can pull a mark far out, and the centre too.", "Densities of states are of both spins, and are converged to about 5%, except beside narrow peaks and in dips. Those at the Fermi level are averaged over about 0.1 eV, so beside a steep edge they take in its tail.", "The rest of the states lies in shells that aren't named, such as most elements' outer s, or in no orbital, as between the atoms. Most metals' empty p shells aren't projected on, so their neighbours' counts and shares take in part of that weight.", "The d shell of La is wide enough to take in part of the neighbours' states, so its weight in the filled states and at the Fermi level can be too high.", "The f shell of La is empty in the free atom, so its count is mixed in from other states, and its weight in the filled states and at the Fermi level depends much on the projection.", "These states are calculated without spin–orbit coupling, which would split In 5p and Sn 5p."], "structure": {"cell": {"a": 4.717, "c": 4.908}, "sites": [["La", "1a", 0, 0, 0], ["In", "2e", 0, 0.5, 0.5], ["Sn", "1c", 0.5, 0.5, 0]], "relaxed_in": "r²SCAN", "starting_structure": "a calculated one from the Alexandria database"}, "values": {"filled_shells": {"La 5d": {"electrons_per_atom": 2.4, "centre_eV": -2.39, "lower_mark_eV": -6.3, "upper_mark_eV": -0.5}, "La 4f": {"electrons_per_atom": 0.2, "centre_eV": -1.15, "lower_mark_eV": -4.0, "upper_mark_eV": -0.1}, "In 5s": {"electrons_per_atom": 1.2, "centre_eV": -5.12, "lower_mark_eV": -7.8, "upper_mark_eV": -1.8}, "In 5p": {"electrons_per_atom": 1.8, "centre_eV": -2.76, "lower_mark_eV": -7.4, "upper_mark_eV": -0.6}, "Sn 5s": {"electrons_per_atom": 1.4, "centre_eV": -7.03, "lower_mark_eV": -8.7, "upper_mark_eV": -3.1}, "Sn 5p": {"electrons_per_atom": 2.4, "centre_eV": -2.44, "lower_mark_eV": -5.9, "upper_mark_eV": -0.7}}, "states_at_the_fermi_level_per_eV_per_atom": 0.49, "mean_states_per_eV_per_atom_in_ranges_from_the_fermi_level": {"−1.5 to 0 eV": 0.49, "−0.3 to 0 eV": 0.46, "0 to 0.3 eV": 0.55, "0 to 1.5 eV": 0.59}, "shares_at_the_fermi_level_percent": {"In 5p": 34, "La 5d": 25, "Sn 5p": 17, "In 5s": 9, "La 4f": 8, "Sn 5s": 4, "the rest": 3}, "states_at_the_fermi_level_per_eV_per_atom_of_its_element": {"La 5d": 0.5, "La 4f": 0.15, "In 5s": 0.093, "In 5p": 0.34, "Sn 5s": 0.073, "Sn 5p": 0.32}}, "ground_state": {"method": "r²SCAN", "program": "our DFT code", "energy_above_hull_meV_per_atom": 0, "magnetic_order": "none"}, "notes_on_the_results": {"notes": ["Within 1.5 eV of the Fermi level the density of states, per eV and atom and averaged over about 0.1 eV, is highest (0.92) at the upper end of that range. Within 1.5 eV of the Fermi level it is lowest (0.36) at −0.40 eV."]}, "run_times": {"this_property": ["Our DFT code, r²SCAN single point with density of states (4 atoms, 448 k-points, 14×14×14 k-mesh for the density of states): 28 s on 4 vCPUs (AMD EPYC)."]}}